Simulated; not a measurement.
{"step": "HCHO* → CH2* + O*", "face": "CoSi(100)", "about": "Part of a network of reactions for the thermal atomic layer deposition of CoSi on itself. The slab was cut from the crystal at rev-vdW-DF2's lattice (a = 4.419 Å), and is 7.5 Å thick, with its lowest 50% of atoms held and Co and Si outermost. In rev-vdW-DF2 it had the lowest surface energy, by only 1 to 3%, of 29 endings of 6 low-index faces that aren't polar, each in its smallest cell, at chemical potentials midway between those of the film's equilibria with its two neighbouring solids. In rev-vdW-DF2's tests of this slab with Cl, CO and an adatom, a finer k-mesh than the energies' moved an energy of adsorption by up to 0.008 eV (0.5%), a wider cell (where the site was the same) by 0.005 eV (0.3%), and more held layers by 0.01 eV (0.7%), where the percentages are of those energies' mean size. The clean slab has no moment in rev-vdW-DF2, but r²SCAN+rVV10 has a magnetic state that is 20 meV an atom lower, which isn't used.", "method": "Plane-wave PAW DFT in our DFT code. rev-vdW-DF2 made the structures and vibrations, from starts that learned potentials proposed, and r²SCAN+rVV10, optB88-vdW and RPBE are single points on those structures. optB88-vdW is close kin to rev-vdW-DF2, so their agreement shows little, and RPBE has no dispersion, so it binds large fragments too weakly. A star marks what is adsorbed. Each fragment is alone in its cell on a clean face, where a film that grows is crowded and rough. Energies are electronic, with no zero-point energy unless they say so. The slab is Co48Si48, with its lowest 48 atoms held, in a cell of 1.17 nm² by 22.5 Å, with a dipole correction. Its k-mesh is 2×2 shifted for structures and 3×3 for energies, which are extrapolated from a Gaussian smearing of 0.2 eV. Each energy had a search for lower electronic states. rev-vdW-DF2's also tested for a magnet, and the other methods have spin only where it found one. Wavenumbers are with the slab held still, so by the reduced mass the stretch of a bond to one of its atoms is too low, by up to about half where that atom is much the lighter. Reactants and products are each at their lowest found, and apart, from runs that aren't among those timed here. Free molecules and solids were relaxed in rev-vdW-DF2 too, in cells and meshes of their own, and each method has one cutoff for them and the slab. Atoms count as bonded within 1.22 times the sum of their covalent radii plus 0.1 Å, and hollows of different stacking aren't told apart.", "search": "The learned potential PET-MAD began 18 scans and 40 guesses with the bonds half made, and refined the lowest, which it also tried at 24 other places. Another learned potential climbed from 32 copies of the lowest tops. DFT tried 2 of the lowest paths, and a lower one may exist. Moves between sites and conformers are taken to be faster than the step. One calculator jumped between all these structures, which is the likely cause of any warning on its trajectory's energy.", "known_errors": ["Against 15 barriers of small molecules on Ru, Rh, Ir and NiAl, derived from measurements (three are those of functionals that match molecular beams, one of them RPBE), the mean absolute error was 0.41 eV (46% of the mean size) in rev-vdW-DF2, 0.50 (55%) in r²SCAN+rVV10, 0.35 (39%) in optB88-vdW and 0.16 (18%) in RPBE. On average rev-vdW-DF2 put the 7 from the gas 0.56 eV (77%) too low, the 5 splittings on the surface 0.29 eV (31%) too low and the 3 recombinations 0.28 eV (22%) too high. In rev-vdW-DF2, 29 differences between them of over 0.2 eV (0.87 on average) were 58% off, and 86% had the right sign. So rev-vdW-DF2 missed our pass mark (0.2 eV and 25%, with differences under 50% off and 85% right in sign). RPBE met it. Trends between faces are barely tested. No measured case had a halogen, a precursor or a large ligand, or was on Mo or a silicide.", "A random 162 steps were searched again on PET-MAD alone, about three times as hard and from another seed. In rev-vdW-DF2 its top was over 0.1 eV lower (about 14% of a typical barrier) in 24, and that much higher in 11. Only 10 of the lower ones were converged saddles that lead to the products, and those were at most 0.5 eV lower.", "As a test of the program alone, VASP made r²SCAN+rVV10 single points on the same structures for 1099 steps of smaller fragments without spin. Its barriers differed from our DFT code's by a mean 0.004 eV (0.6% of their mean size), and by at most 0.03."], "outcome": "The top is a saddle that was converged on DFT's forces, with a negative curvature along its mode. DFT relaxations from its two sides gave the structures before and after it. Those could stop at 0.05 eV/Å, so either may be a shelf and no true minimum.", "top_above_the_reactants_eV": {"rev-vdW-DF2": 0.67, "r²SCAN+rVV10": 0.69, "optB88-vdW": 0.61, "RPBE": 0.57, "range": "0.12 eV, 19% of their mean size (0.08 eV without RPBE)"}, "top_above_the_free_molecule_eV": {"rev-vdW-DF2": -0.81, "r²SCAN+rVV10": -1.02, "optB88-vdW": -0.84, "RPBE": -0.24, "range": "0.78 eV, 107% of their mean size (0.21 eV without RPBE)", "signs": "agree"}, "reaction_energy_eV": {"rev-vdW-DF2": -0.47, "r²SCAN+rVV10": -0.47, "optB88-vdW": -0.56, "RPBE": -0.39, "range": "0.17 eV, 36% of their mean size (0.09 eV without RPBE)", "signs": "agree"}, "rates": {"about": "By transition-state theory, at kT/h over the highest in free energy of the top and the two sides, with no tunnelling, diffusion or count of equivalent paths. Where two fragments meet, a constant is per site, and is to be multiplied by both coverages. The adsorbate's atoms vibrate harmonically on a rigid slab, with imaginary modes and those under 50 cm⁻¹ raised to that, which understates the entropy of what is loosely bound.", "°C": [200, 300, 400], "forward": {"rev-vdW-DF2_zero_point_change_to_the_top_eV": -0.03, "rev-vdW-DF2_prefactor_over_the_top_at_300_°C_per_s": "7.0e+12", "log10_rate_constant_per_s": {"rev-vdW-DF2": [6.1, 7.3, 8.2], "r²SCAN+rVV10": [5.8, 7.1, 8.0], "optB88-vdW": [6.6, 7.8, 8.6], "RPBE": [7.1, 8.1, 8.9], "range": [1.3, 1.0, 0.9], "range_without_RPBE": [0.8, 0.7, 0.6]}}, "backward": {"rev-vdW-DF2_zero_point_change_to_the_top_eV": -0.01, "rev-vdW-DF2_prefactor_over_the_top_at_300_°C_per_s": "1.2e+13", "log10_rate_constant_per_s": {"rev-vdW-DF2": [1.1, 3.2, 4.7], "r²SCAN+rVV10": [0.8, 2.9, 4.5], "optB88-vdW": [0.6, 2.8, 4.4], "RPBE": [2.9, 4.7, 6.0], "range": [2.3, 1.9, 1.6], "range_without_RPBE": [0.5, 0.4, 0.3]}}, "from_the_gas": {"about": "Of an ideal gas that is trapped at every collision, and then either leaves or takes this step, on 15 sites a nm².", "collisions_per_site_and_s_at_10_Pa": [15000.0, 13000.0, 12000.0], "log10_chance_per_collision": {"rev-vdW-DF2": [0.0, 0.0, 0.0], "r²SCAN+rVV10": [0.0, 0.0, 0.0], "optB88-vdW": [0.0, 0.0, 0.0], "RPBE": [-2.1, -2.4, -2.6], "range": [2.1, 2.4, 2.6], "range_without_RPBE": [0.0, 0.0, 0.0]}}}, "in_rev-vdW-DF2": {"apart": {"HCHO*": "C to 1 Co; O to 1 Si", "CH2*": "C to 1 Co and 1 Si", "O*": "O to 1 Co and 2 Si"}, "along_the_path": {"before": {"eV_against_the_top_on_the_structures_mesh": -0.69, "parting_C1–O4_Å": 1.45, "bonded": "C to 1 Co and 1 Si; O to 1 Si"}, "top": {"eV_against_the_top_on_the_structures_mesh": 0.0, "parting_C1–O4_Å": 1.97, "bonded": "C to 1 Co and 1 Si; O to 1 Co and 1 Si"}, "after": {"eV_against_the_top_on_the_structures_mesh": -0.41, "parting_C1–O4_Å": 2.88, "bonded": "C to 1 Co; O to 1 Co and 1 Si"}}, "at_the_top": {"bonds_to_the_slab_Å": {"C1–Co(s)": [1.9], "C1–Si(s)": [2.24], "O4–Si(s)": [1.65], "O4–Co(s)": [2.16]}, "own_bonds_Å": {"C1–H2": 1.09, "C1–H3": 1.1}, "bader_charge_e": -1.3, "bader_charges_e": {"C1": -0.2, "H2": 0.06, "H3": 0.07, "O4": -1.23}, "work_function_eV": {"clean": 4.79, "with_it": 4.83}, "d_band_centre_of_the_bonded_atoms_when_clean_eV": -1.05, "moment_of_the_cell_μB": 0.53, "largest_move_of_a_slab_atom_Å": 0.14, "wavenumbers_cm-1": "371i 142 210 238 516 675 692 792 973 1334 2987 3082", "structure_Å": "C1 0.00 0.00 1.67; H2 0.45 0.93 2.04; H3 -0.40 -0.64 2.47; O4 -1.77 0.82 1.41; Si(s) -1.45 0.09 -0.03; Co(s) 0.66 -0.76 0.06; Co(s) -2.43 2.37 0.06"}}, "notes": ["No barrier was sought between the gas and its adsorbed state."], "doubts": ["Some of these results are doubtful; see the notes after them."], "notes_on_the_results": {"doubts": ["The top has a moment, but r²SCAN+rVV10 would make the whole slab a magnet. So that method ran without spin, and its energy includes rev-vdW-DF2's change with spin, of -0.02 eV."]}, "run_times": ["a search for a fragment's poses with the learned potential PET-MAD (100 atoms): 304 s on 16 vCPUs (AMD EPYC).", "a search for a step's saddles with the learned potential PET-MAD (100 atoms): 902 s on 16 vCPUs (AMD EPYC).", "rev-vdW-DF2 search for a saddle and its ends in our DFT code, with the learned potential PET-MAD choosing the steps (100 atoms): 848 s on 16 vCPUs (AMD EPYC).", "rev-vdW-DF2 relaxation of a slab in our DFT code (96 atoms): 26 s on 16 vCPUs (AMD EPYC).", "rev-vdW-DF2 single point on a slab in our DFT code, with a search for lower electronic states, 4 runs (96 to 100 atoms): 20 to 789 s each on 16 vCPUs (AMD EPYC).", "r²SCAN+rVV10 single point on a slab in our DFT code, with a search for lower electronic states, 2 runs (96 to 100 atoms): 140 to 179 s each on 16 vCPUs (AMD EPYC).", "optB88-vdW single point on a slab in our DFT code, with a search for lower electronic states, 2 runs (96 to 100 atoms): 38 to 1,817 s each on 16 vCPUs (AMD EPYC).", "RPBE single point on a slab in our DFT code, with a search for lower electronic states, 2 runs (96 to 100 atoms): 33 to 1,069 s each on 16 vCPUs (AMD EPYC).", "searches for saddles and their ends with a learned potential, and not DFT (100 atoms): 10 s on one shared H100.", "rev-vdW-DF2 force constants of an adsorbate by finite differences in our DFT code (100 atoms): 507 s on 16 vCPUs (AMD EPYC)."]}